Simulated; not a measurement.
{"series": "The electrode's outermost Ti site at interface 1, in a stack of amorphous HfO₂ between Ti₃AlC(001) electrodes, by what takes it", "what_changes": "what takes it", "about": "These values are gathered from the members' own records, and the series may have further members that aren't given here. A pair of members is compared in the methods that have both. The methods disagree on it if two put it in opposite orders, each by more than any stated margin, and it's otherwise too close to tell if one is within that margin. Signs are counted likewise. A percentage is null where the mean size is within the margin. Agreement between methods doesn't show that they're right.", "quantities": [{"quantity": "the formation energy at the electrode's Fermi level, with atoms from their elements, in eV", "methods_and_checks": ["Plane-wave PAW DFT, with waves that fade out about a cutoff of 510 eV and end at 561, a shifted 2×2×1 k-mesh and 0.2 eV of Gaussian smearing, extrapolated to none. The meta-GGA r²SCAN relaxed all the atoms, and so did the screened hybrid HSE06 for a defect that was put over 3.5 Å into the oxide. The other values, with the meta-GGA LAK's and the GGA PBEsol's, are single points on r²SCAN's structures. Each functional's last run had a search for lower electronic states, and a free spin unless a note says otherwise. A hybrid gives the oxide the widest gap of these, and is the least suited to the metal. Against 10 measured barriers for electrons, in stacks with stoichiometric interfaces, HSE06 was 1.34 eV off on average (42% of their size), mostly too low. That failed our check, as it did no better between like cases than predicting no change. Against 8 measured barriers for electrons, in stacks with oxidised interfaces, HSE06 was 0.80 eV off on average (25% of their size), mostly too low. That failed our check, as it did no better between like cases than predicting no change. A defect's shift of the barrier had the measured sign in 9 of 9 cases in HSE06, as a median over sites, though 7 of those medians were under 0.1 eV. No formation energy or size of a shift was checked. The cell is neutral, so any charge on the defect comes from the electrodes, whose Fermi level sets it. Every value is for this cell's 7.2 × 10¹³ defects per cm², with no correction to a lone defect. Inside the oxide that density favours smaller charges, lowers a positive defect's levels and raises a negative one's. No value has vibrations or temperature. The site lies in the electrode's outer plane at interface 1, where Ti84 had four Al, one C and one O."], "members": [{"member": "Al", "note": "In LAK, r²SCAN and PBEsol the oxide's inner atoms hold a little charge at the Fermi level, in the tails of the electrode's states or in states of their own. With a free spin HSE06 makes a false magnet of this electrode (0.10 μB on its average atom), so its values here have no spin.", "HSE06": 0.82, "LAK": 0.9, "r²SCAN": 0.83, "PBEsol": 0.81}, {"member": "a vacancy", "note": "In r²SCAN the bonding also changed over 5 Å from the defect (Hf116–O159), which is particular to this model, and the bands' shifts include that dipole. In r²SCAN and PBEsol the oxide's inner atoms hold a little charge at the Fermi level, in the tails of the electrode's states or in states of their own. With a free spin HSE06 makes a false magnet of this electrode (0.10 μB on its average atom), so its values here have no spin. In LAK and r²SCAN the spins of far atoms differ from the clean stack's, which adds noise to that energy.", "HSE06": 2.76, "LAK": 2.6, "r²SCAN": 2.75, "PBEsol": 2.92}], "agreement": {"margin": 0.05, "all methods": {"on_each_member's_sign": {"agree": 2, "disagree": 0}, "on_each_pair's_order": {"agree": 1, "disagree": 0}}, "LAK against HSE06": {"on_each_member's_sign": {"agree": 2, "disagree": 0}, "on_each_pair's_order": {"agree": 1, "disagree": 0}, "mean_difference": -0.04, "mean_absolute_difference_as_percent_of_the_mean_size": 6.7, "mean_absolute_difference_in_changes_between_members_as_percent_of_their_mean_size": 12.4}, "r²SCAN against HSE06": {"on_each_member's_sign": {"agree": 2, "disagree": 0}, "on_each_pair's_order": {"agree": 1, "disagree": 0}, "mean_difference": 0.0, "mean_absolute_difference_as_percent_of_the_mean_size": 0.6, "mean_absolute_difference_in_changes_between_members_as_percent_of_their_mean_size": 1.0}, "PBEsol against HSE06": {"on_each_member's_sign": {"agree": 2, "disagree": 0}, "on_each_pair's_order": {"agree": 1, "disagree": 0}, "mean_difference": 0.075, "mean_absolute_difference_as_percent_of_the_mean_size": 4.7, "mean_absolute_difference_in_changes_between_members_as_percent_of_their_mean_size": 8.8}}}, {"quantity": "the shift of the electron barrier at the nearer interface, in eV", "methods_and_checks": ["Plane-wave PAW DFT, with waves that fade out about a cutoff of 510 eV and end at 561, a shifted 2×2×1 k-mesh and 0.2 eV of Gaussian smearing, extrapolated to none. The meta-GGA r²SCAN relaxed all the atoms, and so did the screened hybrid HSE06 for a defect that was put over 3.5 Å into the oxide. The other values, with the meta-GGA LAK's and the GGA PBEsol's, are single points on r²SCAN's structures. Each functional's last run had a search for lower electronic states, and a free spin unless a note says otherwise. A hybrid gives the oxide the widest gap of these, and is the least suited to the metal. Against 10 measured barriers for electrons, in stacks with stoichiometric interfaces, HSE06 was 1.34 eV off on average (42% of their size), mostly too low. That failed our check, as it did no better between like cases than predicting no change. Against 8 measured barriers for electrons, in stacks with oxidised interfaces, HSE06 was 0.80 eV off on average (25% of their size), mostly too low. That failed our check, as it did no better between like cases than predicting no change. A defect's shift of the barrier had the measured sign in 9 of 9 cases in HSE06, as a median over sites, though 7 of those medians were under 0.1 eV. No formation energy or size of a shift was checked. The cell is neutral, so any charge on the defect comes from the electrodes, whose Fermi level sets it. Every value is for this cell's 7.2 × 10¹³ defects per cm², with no correction to a lone defect. Inside the oxide that density favours smaller charges, lowers a positive defect's levels and raises a negative one's. No value has vibrations or temperature. The site lies in the electrode's outer plane at interface 1, where Ti84 had four Al, one C and one O."], "members": [{"member": "Al", "note": "In LAK, r²SCAN and PBEsol the oxide's inner atoms hold a little charge at the Fermi level, in the tails of the electrode's states or in states of their own. With a free spin HSE06 makes a false magnet of this electrode (0.10 μB on its average atom), so its values here have no spin.", "HSE06": -0.02, "LAK": -0.02, "r²SCAN": -0.03, "PBEsol": -0.03}, {"member": "a vacancy", "note": "In r²SCAN the bonding also changed over 5 Å from the defect (Hf116–O159), which is particular to this model, and the bands' shifts include that dipole. In r²SCAN and PBEsol the oxide's inner atoms hold a little charge at the Fermi level, in the tails of the electrode's states or in states of their own. With a free spin HSE06 makes a false magnet of this electrode (0.10 μB on its average atom), so its values here have no spin. In LAK and r²SCAN the spins of far atoms differ from the clean stack's, which adds noise to that energy.", "HSE06": 0.18, "LAK": 0.15, "r²SCAN": 0.15, "PBEsol": 0.14}], "agreement": {"margin": 0.02, "all methods": {"on_each_member's_sign": {"agree": 1, "disagree": 0, "too_close_to_tell": 1}, "on_each_pair's_order": {"agree": 1, "disagree": 0}}, "LAK against HSE06": {"on_each_member's_sign": {"agree": 1, "disagree": 0, "too_close_to_tell": 1}, "on_each_pair's_order": {"agree": 1, "disagree": 0}, "mean_difference": -0.015, "mean_absolute_difference_as_percent_of_the_mean_size": 15.0, "mean_absolute_difference_in_changes_between_members_as_percent_of_their_mean_size": 15.0}, "r²SCAN against HSE06": {"on_each_member's_sign": {"agree": 1, "disagree": 0, "too_close_to_tell": 1}, "on_each_pair's_order": {"agree": 1, "disagree": 0}, "mean_difference": -0.02, "mean_absolute_difference_as_percent_of_the_mean_size": 20.0, "mean_absolute_difference_in_changes_between_members_as_percent_of_their_mean_size": 10.0}, "PBEsol against HSE06": {"on_each_member's_sign": {"agree": 1, "disagree": 0, "too_close_to_tell": 1}, "on_each_pair's_order": {"agree": 1, "disagree": 0}, "mean_difference": -0.025, "mean_absolute_difference_as_percent_of_the_mean_size": 25.0, "mean_absolute_difference_in_changes_between_members_as_percent_of_their_mean_size": 15.0}}}]}